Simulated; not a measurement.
{"formula": "Pd5GaP", "space_group": "P4/mmm", "property": "optical response and colour of a metal", "method": {"name": "r²SCAN", "program": "dft", "known_error": "In our tests on 21 metals, its reflectance near 633 nm missed the measured one by 4 percentage points in the median, but by 19 to 28 in copper, TiN and AuAl₂, and in an earlier test by 38 in VN."}, "notes": ["The spectrum is that of independent particles, without local fields or spin–orbit coupling. The free electrons' damping isn't calculated, but taken as 0.1 eV. The transitions between bands are smeared by 0.1 eV, and their lifetimes, which would smooth peaks and dips, are left out.", "A reflectance is a flat surface's at normal incidence, and the colour is that of its mirror reflection in daylight. They and ε are means over polarisations. The film is free-standing and has that mean ε, and the sunlight is AM1.5G. The sphere is far smaller than the wavelength, and a value for a range is a mean over photon energy.", "The lowest plasmon is taken as the first energy at which ε₁ rises through zero with an ε₂ under 2, or under 5 if that zero is sharp. The strongest peak of energy loss can lie far higher. Over 8 eV ε₁ often grazes zero, so the plasmon can be many eV wide, and another zero could have counted. Its energy hasn't been tested against measurement."], "values": {"unscreened_plasma_energy_of_free_electrons_eV": 3.14, "least_unscreened_plasma_energy_over_polarisations_eV": 2.94, "polarisation_of_plasmon_and_onset": "along c", "lowest_plasmon_eV": 16.16, "interband_onset_eV": null, "reflectance_percent": {"450 nm": 61, "550 nm": 66, "633 nm": 62, "650 nm": 62}, "permittivity_at_633_nm": {"ε1": -3.7, "ε2": 32}, "interband_ε2": {"0.5 eV": 13, "0.75 eV": 22, "1 eV": 52, "1.25 eV": 57, "1.5 eV": 36, "2 eV": 31, "3 eV": 11, "5 eV": 5.5}, "plasmonic_quality_−ε1/ε2_at_633_nm": 0.12, "colour_CIELAB": {"L*": 84, "a*": -3, "b*": 3, "C*": 4}, "sunlight_absorbed_by_an_opaque_piece_percent": 38, "daylight_through_a_10_nm_film_percent": 16, "width_of_hyperbolic_range_eV": 0.0, "absorption_of_a_small_sphere_in_water_um2_per_um3": {"400 to 700 nm": 15, "700 to 1350 nm": 3.1}, "mean_interband_ε2_from_800_to_2500_nm": 39}, "structure": {"cell": {"a": 3.897, "c": 6.802}, "sites": [["Pd", "1a", 0, 0, 0], ["Pd", "4i", 0, 0.5, 0.2911], ["Ga", "1c", 0.5, 0.5, 0], ["P", "1b", 0, 0, 0.5]], "relaxed_in": "r²SCAN", "starting_structure": "a calculated one from the Materials Project"}, "ground_state": {"method": "r²SCAN", "program": "dft", "energy_above_hull_meV_per_atom": 0, "magnetic_order": "none"}, "notes_on_the_results": {"notes": ["The free electrons' plasma energy is 3.14 eV (2.9 across c and 3.5 along c). The plasmon is given for light polarised along c, where the crystal conducts best. That polarisation's ε₁ first rises through zero at 0.49 eV, but with an ε₂ of 18 that is too damped to count as a plasmon. The lowest zero that is sharp, or has little loss, is the plasmon at 16.16 eV.", "Up to 8 eV, the mean ε₂ of the transitions between bands has a local peak of 67 at 1.2 eV. For light polarised along c, the ε₂ of the transitions between bands is already over 1 at 0.3 eV, the lowest energy that is looked at, so no onset is given. A clear window, in which it stays under 1 just above the plasmon, is looked for only where the plasmon lies under 5 eV.", "At 633 nm, by axis, ε is −6.8 + 35i across c and 2.6 + 25i along c. Depending on the polarisation, it reflects 66% across c and 56% along c, a contrast of 10 points.", "The absorption of a small sphere of it in water has no strong, clear peak between 0.5 and 5 eV, but rises to 68 μm² per μm³ by 5 eV. The sphere's plasmon needs ε₁ near −3.5 and a small ε₂.", "From 4.78 eV to 5.52 eV, ε₁ is negative for one polarisation and positive for another, and that is the widest of several such stretches. But to count as hyperbolic it has to be larger in size than ε₂ in both, and no such range is 0.05 eV wide. Within that stretch it comes nearest at 4.84 eV, where ε is −0.47 + 5.7i across c and 0.41 + 4.6i along c."]}, "run_times": {"this_property": ["r²SCAN single point with independent-particle optics (7 atoms, 576 k-points, 58 empty bands): 2.1 min on 4 vCPUs (AMD EPYC)."]}}